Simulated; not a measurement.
{"property": "adsorption energy", "adsorbate": "MoCl5", "adsorbate_name": "molybdenum pentachloride", "adsorbate_formula": "Cl5Mo", "surface": "a free monolayer of WS₂", "series": ["Adsorption of compounds of Mo on a free monolayer of WS₂, changing the ligands", "Adsorption of the compounds MCl5 on a free monolayer of WS₂, changing the central atom M", "Adsorption of MoCl5 on layered materials, changing the material"], "definition": "The energy of the slab with one adsorbate, less those of the relaxed clean slab and the free adsorbate, so that a negative one means binding. It has no zero-point, thermal or spin–orbit term.", "method": "Plane-wave PAW DFT, with a dipole correction and Gaussian smearing of 0.01 eV, extrapolated to none. r²SCAN+rVV10 relaxed the slabs at a cutoff of 570 eV with a shifted 2×2 mesh. rev-vdW-DF2, RPBE-D3 and HSE06-D3 are self-consistent single points on those structures, at 510 eV. D3 is the dftd3 library's, with zero damping for RPBE and Becke–Johnson damping for HSE06. The free adsorbate is in a box, at Γ. The DFT code's cutoffs are the middle of a smooth edge, and its single points have its search for lower electronic states. Its runs with the adsorbate are spin-polarised, with the total moment held. This state may have a partly filled band, so it and the clean slab also had single points with a shifted 4×4 mesh. Those move its energy in r²SCAN+rVV10 only by 0.00 eV, and the first mesh's values are kept.", "slab": "The sheet has the bulk crystal's lattice, and one atom is held so that it can't drift. Its cell has 32 S and 16 W, and one adsorbate on one side, which is 0.72 per nm².", "search": "The learned potential PET-MAD with D3 and another learned potential proposed poses from 208 starts and 48 further moves. DFT took a few steps in 11 trials, and went on to relax 5. The search was for the whole molecule, and didn't look for its reactions, whose products may lie much lower. Starts were put in contact, so a barrier may lie between the gas and a structure here.", "known_errors": "Against 9 measured energies of hydrocarbons, N₂ and CO on graphite or graphene, r²SCAN+rVV10 passed our check. It missed them by 0.01 eV on average (3% of their mean), and changes between like cases by 0.02 eV (7%). The other methods' errors in the energies were 6% in rev-vdW-DF2 and 6% in RPBE-D3. None of those adsorbates had Cl or Mo, so this case counts as unchecked. In 76 adsorptions of molecules on silicon and, less often, its oxide and nitride, mostly weak ones, the mean differences from our values corrected to CCSD(T) were 8% (0.05 eV) for r²SCAN+rVV10, 10% for rev-vdW-DF2, 12% for ωB97M-V, 15% for RPBE-D3 and 17% for HSE06-D3. In 70 random cases, two searches that were at least as thorough as this one differed by over 0.05 eV in five (by up to 1.2 eV, or about 50%), and in a sixth only one of them found a minimum with the molecule whole. So a lower structure is missed in a few per cent or more. In 25 cases, 1.3 to 2 times the area moved the energy by 0.02 eV on average (1%), and 0.19 at most. In 27 cases on nine crystalline faces, a slab half as thick again moved it by 0.01 eV on average (1%) and 0.08 at most, but on rutile TiO₂(110) the thickness moved it by up to 0.3 eV (12%).", "doubts": ["Some of these results are doubtful; see the notes after them."], "adsorption_energy_eV": {"r²SCAN+rVV10": -0.5, "rev-vdW-DF2": -0.48, "RPBE-D3": -0.6, "HSE06-D3": -0.84}, "agreement": "The 4 functionals agree on the sign. They span 0.36 eV, or 72% of r²SCAN+rVV10's value.", "log10_of_the_desorption_rate_per_s": {"about": "Only an estimate, which takes the binding energy for the barrier. Its prefactor of 1e16 per second is assumed, and could be off by two or three powers of ten. Each 0.1 eV of error in the energy is about another, and r²SCAN+rVV10 mostly binds too strongly, so the true rate is probably higher, and may lie outside the range. A reaction may come first.", "150 °C": {"r²SCAN+rVV10": 10, "range_over_the_functionals": [6, 10]}, "300 °C": {"r²SCAN+rVV10": 12, "range_over_the_functionals": [9, 12]}}, "in_r²SCAN+rVV10": {"geometry": {"about": "A bond here is a distance within 0.4 Å of the sum of two covalent radii, or 0.3 Å with H.", "binding": "No atom of it is within bonding distance of the surface, and it has no ordinary hydrogen bond.", "pair_that_comes_nearest_to_a_bond_ang": {"adsorbate Cl to surface S": 3.5}, "height_of_its_lowest_Cl_over_the_outermost_S_ang": 3.11, "its_most_changed_bonds_free_and_adsorbed_ang": {"Mo–Cl": [[2.222, 2.237], [2.306, 2.319], [2.235, 2.226], [2.235, 2.237]]}, "largest_move_in_the_slab_but_for_H_ang": {"S": 0.01}, "shortest_distance_to_its_periodic_images_ang": 8.9}, "parts_of_the_energy_eV": {"straining_the_slab": 0.0, "straining_the_adsorbate": 0.0, "joining_the_two_in_those_shapes": -0.5}, "rVV10's_term_within_the_whole_eV": -0.36, "bader_charges_e": {"net_on_the_adsorbate's_atoms": -0.08}, "dipole_of_the_free_adsorbate_debye": 0.6, "shift_of_the_vacuum_level_on_adsorption_eV": 0.07, "moments_muB": {"free_adsorbate": 1.0, "clean_slab": 0.0, "slab_with_the_adsorbate": 1.0, "of_which_on_the_adsorbate_by_hirshfeld": 1.04}, "vibrations": {"about": "Harmonic and unscaled. The slab is fixed. Modes against the surface are rough, and those under 100 cm⁻¹ aren't listed.", "free_per_cm": [442, 415, 394, 383, 321, 184, 177, 175, 147, 123], "adsorbed_per_cm": [440, 404, 385, 372, 315, 185, 176, 173, 147, 127], "change_of_zero_point_energy_on_adsorption_eV": 0.01}, "structure": {"about": "In Å, from the slab's nearest atom, with z along the outward normal.", "cell_ang": [[12.682, 0.0, 0.0], [-6.341, 10.983, 0.0], [0.0, 0.0, 24.0]], "adsorbate": ["Mo 2.84 2.02 4.20", "Cl 3.33 3.92 3.12", "Cl 4.62 0.99 3.12", "Cl 1.04 3.05 5.20", "Cl 1.44 0.64 3.12", "Cl 3.72 1.51 6.18"], "nearest_atoms_of_the_slab": ["S 0.00 0.00 0.00", "S 3.17 5.50 0.00", "S 3.17 0.00 0.00", "S 4.76 2.75 0.00", "S 6.34 0.00 0.00", "S 1.59 2.75 0.00", "S 1.59 -2.74 0.01", "S 6.34 5.49 0.00", "W 4.76 0.92 -1.56", "W 1.59 0.92 -1.56"]}}, "orbital_levels_from_the_vacuum_eV": {"about": "A thin slab's edges differ from a thick crystal's, and may be those of either face. An empty level within 1.2 eV of the vacuum is left out.", "r²SCAN+rVV10": {"clean_slab_over_the_whole_zone": {"highest_filled": -5.95, "lowest_empty": -3.98}, "free_adsorbate": {"highest_filled": -6.44, "lowest_empty": -5.95}, "clean_slab_on_the_mesh": {"highest_filled": -6.01, "lowest_empty": -3.9}, "with_the_adsorbate_on_the_mesh": {"highest_filled": -6.06, "lowest_empty": -5.88, "shares_of_those_on_the_adsorbate": [0.01, 0.96]}}, "HSE06": {"clean_slab_over_the_whole_zone": {"highest_filled": -6.12, "lowest_empty": -3.79}, "free_adsorbate": {"highest_filled": -7.36, "lowest_empty": -5.7}, "clean_slab_on_the_mesh": {"highest_filled": -6.19, "lowest_empty": -3.69}, "with_the_adsorbate_on_the_mesh": {"highest_filled": -6.13, "lowest_empty": -5.64, "shares_of_those_on_the_adsorbate": [0.0, 0.98]}}}, "notes_on_the_results": {"doubts": ["With the adsorbate the slab has little or no gap in r²SCAN+rVV10, so the energy may depend more than usual on the cell, the mesh and the functional."]}, "runs_below": "They are those on the slab with its adsorbate, and any that ran out of memory. The references' had like inputs, and are left out with their warnings. The first steps were stopped after six on purpose, which the DFT code can call a failure.", "run_times": ["relaxations with a learned potential, and not DFT (54 atoms): 16 s on one shared H100.", "search for poses with the learned potential PET-MAD-S 1.6.0 and D3 (54 atoms): 549 s on 16 vCPUs (Intel Xeon).", "r²SCAN+rVV10 first steps from several poses in the DFT code, 3 runs (54 atoms): 391 to 2,538 s each on 8 vCPUs (AMD EPYC, Intel Xeon).", "r²SCAN+rVV10 relaxation, 4 runs (54 atoms): 83 to 919 s each on 8 vCPUs (AMD EPYC).", "run in the DFT code that needed more memory: 616 s on 8 vCPUs (Intel Xeon).", "r²SCAN+rVV10 forces at displaced structures, for vibrations, in the DFT code (54 atoms): 1,843 s on 16 vCPUs (AMD EPYC).", "r²SCAN+rVV10 single point, 2 runs (54 atoms): 918 to 1,085 s each on 8 vCPUs (Intel Xeon).", "rev-vdW-DF2 and RPBE single points (54 atoms): 408 s on 8 vCPUs (AMD EPYC).", "HSE06 single point (54 atoms): 3,231 s on 16 vCPUs (Intel Xeon).", "r²SCAN+rVV10 single point (54 atoms): 618 s on 16 vCPUs (Intel Xeon)."]}